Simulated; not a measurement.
{"formula": "Y8As4Se3", "space_group": "C2/m", "property": "electric field gradients and quadrupole couplings", "method": {"name": "r²SCAN+rVV10", "program": "dft", "known_error": "In our tests on 74 crystals, 83 quadrupole couplings of various elements lay typically 10% from the measured ones, and within 25% four times in five, though small ones can be far off."}, "notes": ["The gradients are for atoms at rest. Vzz is the tensor's principal value of largest size. A coupling is the size of eQVzz/h, for the isotope's tabulated quadrupole moment Q (Stone, IAEA, INDC(NDS)-0833, 2021). A site's number counts its element's sites in the structure's order."], "caution": "Some of these results are doubtful; see the notes after them.", "values": {"sites": {"Y1": {"Vzz_1e21_V_per_m2": -4.57, "asymmetry": 0.38}, "Y2": {"Vzz_1e21_V_per_m2": -3.65, "asymmetry": 0.98}, "Y3": {"Vzz_1e21_V_per_m2": 2.16, "asymmetry": 0.52}, "Y4": {"Vzz_1e21_V_per_m2": -3.6, "asymmetry": 0.77}, "As1": {"Vzz_1e21_V_per_m2": -0.55, "asymmetry": 0.46, "Vzz_axis": "at 34° to its shortest bond (to Y)", "isotope": "75As", "quadrupole_coupling_size_MHz": 4.14, "highest_NQR_line_MHz": 2.14}, "As2": {"Vzz_1e21_V_per_m2": 1.95, "asymmetry": 0.31, "Vzz_axis": "at 90° to its shortest bond (to Y)", "isotope": "75As", "quadrupole_coupling_size_MHz": 14.7, "highest_NQR_line_MHz": 7.46}, "As3": {"Vzz_1e21_V_per_m2": -1.84, "asymmetry": 0.64, "Vzz_axis": "at 38° to its shortest bond (to Y)", "isotope": "75As", "quadrupole_coupling_size_MHz": 13.8, "highest_NQR_line_MHz": 7.36}, "Se1": {"Vzz_1e21_V_per_m2": -1.82, "asymmetry": 0.53}, "Se2": {"Vzz_1e21_V_per_m2": 1.72, "asymmetry": 0.63}}}, "structure": {"cell": {"a": 11.459, "b": 11.478, "c": 8.106, "beta": 134.8}, "sites": [["Y", "4g", 0, 0.248, 0], ["Y", "4h", 0, 0.2541, 0.5], ["Y", "4i", 0.248, 0, 0.4901], ["Y", "4i", 0.2529, 0, 0.0052], ["As", "2a", 0, 0, 0], ["As", "2d", 0, 0.5, 0.5], ["As", "4e", 0.25, 0.25, 0], ["Se", "2c", 0, 0, 0.5], ["Se", "4f", 0.25, 0.25, 0.5]], "relaxed_in": "r²SCAN+rVV10", "starting_structure": "a calculated one from the Alexandria database"}, "ground_state": {"method": "r²SCAN+rVV10", "program": "dft", "energy_above_hull_meV_per_atom": 39, "magnetic_order": "none"}, "notes_on_the_results": {"notes": ["At As1, a coarser mesh of k-points changes the gradient by 8%.", "By Löwdin's projections, As1's p orbital along the axis of Vzz holds 1.34 electrons, and the two across it 1.34 each on average; As2's p orbital along the axis of Vzz holds 1.35 electrons, and the two across it 1.35 each on average; As3's p orbital along the axis of Vzz holds 1.36 electrons, and the two across it 1.36 each on average. These counts move charge from anions to cations, so they compare only between sites with like neighbours, and to about 0.03 electron. In our tests an imbalance of under 0.2 electron followed the gradient poorly.", "At Y1, Y2, Y3, Y4, Se1 and Se2, a coarser mesh of k-points may change the gradient by up to a quarter, or by 0.04 × 10²¹ V/m² where it is small.", "Where the asymmetry is near 1, Vzz's sign and axis say little."]}, "run_times": {"this_property": ["r²SCAN+rVV10 single point with electric field gradients, 2 runs (15 atoms): 24 s (6×6×6 k-mesh) and 35 s (8×8×8 k-mesh) on 16 vCPUs (AMD EPYC).", "r²SCAN+rVV10 single point (15 atoms, 6×6×6 k-mesh): 30 s on 16 vCPUs (AMD EPYC).", "Together these used 24 vCPU-minutes."]}}